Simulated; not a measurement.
{"material": "Y₂In on GaN(10-10)", "family": "contacts to nitride semiconductors", "design": {"semiconductor": "GaN", "face": "(10-10)", "contact": "Y2In"}, "name": "Y₂In on GaN(10-10)", "semiconductor": "GaN", "semiconductor_face": "(10-10)", "contact": "Y2In", "contact_structure": "relaxed from COD 1539401", "contact_space_group": "P6_3/mmc", "spin": "none, so any magnetic order is left out", "terminating_element": null, "segregated_element": null, "method": "Periodic cells of alternating semiconductor and contact, each with two interfaces and its own orientation of the contact, which takes the strain. The learned potential PET-MAD chose each cell's endings and arrangement. Our DFT code then relaxed all but the semiconductor's middle in r²SCAN (PAW, 480 eV). A barrier joins r²SCAN's Fermi level to the bulk's HSE06 band edges through the electrostatic potential in that middle, with spin–orbit coupling in the valence edge. It and the interface energy are means of the cell's two interfaces. The interface energy is against the bulk semiconductor and the strained contact, whose strain energy is the learned potential's, at the chemical potentials given, which are in the middle of any range that is left free, and against the pure element for any added atoms. That with no reservoir has each cell at the potentials that favour it least, of those that the two crystals allow. A relaxation has settled once its forces are under 0.12 eV/Å and the next step promises under 0.03 eV, or once they are under 0.35 eV/Å and two steps have gained under 0.03 eV.", "check_against_measurements": {"summary": "This method failed its comparison with measurements on such contacts. Against published electron barriers of 13 contacts on GaN and AlN, it was 1.16 eV off (root mean square), though studies of n-type and p-type layers differ by more than that among themselves. Within one study, the difference between two contacts was 1.00 eV off, which is worse than the 0.42 eV of predicting none. AlGaN₂, BN, most compounds and interface energies are unchecked. That comparison came before the search was made to favour stoichiometric faces, and a rerun of most of its cases was still worse than predicting none. The calculated gaps of GaN and AlN are 3.15 and 5.61 eV, against a measured 3.43 (Liu et al., MRS Proceedings) and 6.02 (Physical Review B 82, 075208, 2010). So these values are this method's, and aren't known to be a real contact's.", "properties": {}}, "notes": ["every interface is clean and at 0 K; the search lets the outer 3 to 4 Å of each crystal mix, which for a reactive metal can take up most or all of the contact, as that may be only 11 Å thick", "the search is short and can miss the lowest arrangement, and the barriers have no image lowering or band bending", "the k-mesh is shifted to leave out the zone's centre, so states at a band's very edge aren't sampled; a negative barrier means that the Fermi level lies in the band, and its size is rough", "VASP supplied the band edges' small steps from the k-mesh to the true extrema, and the spin–orbit shift", "in choosing the cells, any more or less N than a stoichiometric face has was priced at whichever end of the semiconductor's range of chemical potentials favours it least"], "caution": "Some of these results are doubtful; see the notes after them.", "electron_barrier_eV": 1.0, "hole_barrier_eV": 2.15, "hse06_band_gap_eV": 3.15, "interface_energy_J_per_m2": -1.24, "interface_energy_with_no_reservoir_J_per_m2": -0.55, "values_are": "means over the cells", "cells_without_a_result": 0, "barrier_standard_error_eV": 0.27, "barrier_standard_error_is": "from the 0.27 eV by which such a contact's cells usually scatter", "chemical_potentials_against_the_elements_eV": {"Ga": -0.65, "N": -0.65, "Y": -0.38, "In": -0.76}, "cells": [{"contact_face": "(10-10)", "contact_strains_percent": [-3.7, -5.9], "area_angstrom2": 33.1, "formula": "Ga32In6N34Y16", "electron_barrier_eV": 1.0, "hole_barrier_eV": 2.15, "interface_energy_J_per_m2": -1.24, "rough_electron_barriers_at_the_semiconductors_upper_and_lower_faces_from_the_field_in_its_middle_eV": [0.8, 1.21], "k_mesh": [6, 4, 1], "largest_force_eV_per_angstrom": 0.078, "relaxation_settled": true, "thickest_mixed_layer_angstrom": 3.5, "contact_atoms": 22, "contact_atoms_over_3.6_angstrom_from_the_semiconductors": 9, "structure_from_the_learned_potential": {"lattice_angstrom": [[0.0, 5.194, 0.0], [-6.377, 0.0, 0.0], [0.344, -0.444, 40.592]], "species": ["In", "Y", "In", "Y", "Ga", "Y", "N", "Y", "Ga", "N", "N", "Y", "N", "Ga", "Ga", "N", "N", "N", "Ga", "Ga", "Ga", "N", "Ga", "N", "Ga", "N", "Ga", "N", "Ga", "N", "Ga", "N", "Ga", "N", "Ga", "N", "Ga", "N", "Ga", "N", "Ga", "N", "Ga", "N", "Ga", "N", "Ga", "N", "Ga", "N", "Ga", "N", "Ga", "Ga", "N", "N", "N", "N", "Ga", "Ga", "Ga", "Ga", "N", "N", "Ga", "N", "Ga", "N", "N", "Y", "N", "Y", "Ga", "Y", "N", "Ga", "Y", "In", "Y", "In", "Y", "Y", "In", "Y", "Y", "In", "Y", "Y"], "cartesian_positions_angstrom": [[-2.317, 0.876, -14.954], [-5.367, 1.22, -14.506], [-6.042, 3.938, -13.304], [-2.777, 3.238, -12.976], [-5.368, 2.173, -11.65], [-1.586, 0.341, -10.91], [-2.477, 3.47, -10.779], [-4.678, 5.025, -10.414], [-3.703, 2.576, -9.398], [-0.164, 5.167, -9.284], [-3.018, 0.83, -9.243], [-0.708, 2.808, -9.23], [-3.179, 3.274, -7.512], [-3.141, 5.243, -7.447], [-6.371, 5.154, -7.336], [-0.023, 3.218, -7.19], [-4.754, 0.638, -6.494], [-1.593, 0.644, -6.443], [-4.762, 2.596, -6.446], [-1.638, 2.589, -6.368], [-4.775, 0.002, -4.616], [-4.766, 3.236, -4.61], [-1.597, 0.006, -4.588], [-1.615, 3.248, -4.576], [0.0, 2.599, -3.682], [0.0, 0.642, -3.682], [-3.188, 2.599, -3.682], [-3.188, 0.642, -3.682], [-3.188, 0.002, -1.841], [-3.188, 3.239, -1.841], [0.0, 0.002, -1.841], [0.0, 3.239, -1.841], [-4.783, 2.599, -0.92], [-4.783, 0.642, -0.92], [-1.594, 2.599, -0.92], [-1.594, 0.642, -0.92], [-1.594, 0.002, 0.92], [-1.594, 3.239, 0.92], [-4.783, 0.002, 0.92], [-4.783, 3.239, 0.92], [-3.188, 2.599, 1.841], [-3.188, 0.642, 1.841], [0.0, 2.599, 1.841], [0.0, 0.642, 1.841], [0.0, 0.002, 3.682], [0.0, 3.239, 3.682], [-3.188, 0.002, 3.682], [-3.188, 3.239, 3.682], [-1.594, 2.6, 4.591], [-1.595, 0.644, 4.604], [-4.782, 2.6, 4.591], [-4.783, 0.644, 4.604], [-1.597, 5.192, 6.425], [-4.779, 5.193, 6.428], [-1.594, 3.24, 6.44], [-4.782, 3.241, 6.441], [-6.374, 0.65, 7.352], [-3.191, 0.649, 7.36], [-6.372, 2.601, 7.349], [-3.191, 2.601, 7.351], [-0.033, 5.209, 9.148], [-3.156, 5.218, 9.17], [-3.16, 3.236, 9.18], [-0.025, 3.233, 9.181], [-1.595, 2.682, 10.116], [-1.595, 0.647, 10.19], [-4.777, 3.285, 10.25], [-4.776, 0.127, 10.316], [-4.773, 2.469, 11.965], [0.002, 0.916, 11.986], [-1.592, 2.786, 12.041], [-3.116, 1.022, 12.108], [-4.692, 3.802, 13.325], [-1.384, 3.339, 14.072], [-1.073, 0.555, 14.101], [-4.034, 2.94, 15.486], [-5.708, 0.452, 15.512], [-2.448, 0.621, 16.069], [-2.373, 3.21, 17.804], [-5.567, 3.153, 17.797], [-3.966, 0.591, 19.507], [-0.718, 0.571, 19.03], [-2.39, 3.17, 20.872], [-5.649, 3.181, 21.038], [-1.933, 0.566, 22.484], [-5.201, 0.596, 22.77], [-3.698, 3.234, 23.973], [-0.499, 3.13, 24.447]]}, "structure_relaxed_in_r2scan": {"lattice_angstrom": [[0.0, 5.194, 0.0], [-6.377, 0.0, 0.0], [0.226, -0.416, 40.68]], "species": ["In", "Y", "In", "Y", "Ga", "Y", "N", "Y", "Ga", "N", "N", "Y", "N", "Ga", "Ga", "N", "N", "N", "Ga", "Ga", "Ga", "N", "Ga", "N", "Ga", "N", "Ga", "N", "Ga", "N", "Ga", "N", "Ga", "N", "Ga", "N", "Ga", "N", "Ga", "N", "Ga", "N", "Ga", "N", "Ga", "N", "Ga", "N", "Ga", "N", "Ga", "N", "Ga", "Ga", "N", "N", "N", "N", "Ga", "Ga", "Ga", "Ga", "N", "N", "Ga", "N", "Ga", "N", "N", "Y", "N", "Y", "Ga", "Y", "N", "Ga", "Y", "In", "Y", "In", "Y", "Y", "In", "Y", "Y", "In", "Y", "Y"], "cartesian_positions_angstrom": [[-2.299, 0.866, -15.026], [-5.343, 1.174, -14.561], [-6.118, 3.911, -13.308], [-2.795, 3.227, -12.972], [-5.344, 2.15, -11.71], [-1.552, 0.384, -10.89], [-2.439, 3.492, -10.752], [-4.615, 5.056, -10.41], [-3.663, 2.613, -9.346], [-0.114, 5.228, -9.276], [-2.991, 0.85, -9.21], [-0.602, 2.856, -9.302], [-3.189, 3.287, -7.45], [-3.144, 5.255, -7.433], [-6.374, 5.155, -7.339], [-0.032, 3.215, -7.2], [-4.759, 0.65, -6.476], [-1.591, 0.649, -6.428], [-4.773, 2.608, -6.446], [-1.643, 2.594, -6.388], [-4.776, 0.004, -4.622], [-4.77, 3.241, -4.593], [-1.597, 0.002, -4.597], [-1.611, 3.246, -4.569], [0.0, 2.599, -3.682], [0.0, 0.642, -3.682], [-3.188, 2.599, -3.682], [-3.188, 0.642, -3.682], [-3.188, 0.002, -1.841], [-3.188, 3.239, -1.841], [0.0, 0.002, -1.841], [0.0, 3.239, -1.841], [-4.783, 2.599, -0.92], [-4.783, 0.642, -0.92], [-1.594, 2.599, -0.92], [-1.594, 0.642, -0.92], [-1.594, 0.002, 0.92], [-1.594, 3.239, 0.92], [-4.783, 0.002, 0.92], [-4.783, 3.239, 0.92], [-3.188, 2.599, 1.841], [-3.188, 0.642, 1.841], [0.0, 2.599, 1.841], [0.0, 0.642, 1.841], [0.0, 0.002, 3.682], [0.0, 3.239, 3.682], [-3.188, 0.002, 3.682], [-3.188, 3.239, 3.682], [-1.594, 2.599, 4.597], [-1.594, 0.643, 4.599], [-4.782, 2.599, 4.598], [-4.782, 0.643, 4.6], [-1.596, 5.189, 6.432], [-4.778, 5.19, 6.435], [-1.594, 3.238, 6.432], [-4.78, 3.239, 6.435], [-6.373, 0.647, 7.343], [-3.19, 0.646, 7.354], [-6.373, 2.598, 7.353], [-3.189, 2.597, 7.359], [-0.033, 5.207, 9.158], [-3.15, 5.213, 9.185], [-3.153, 3.235, 9.17], [-0.028, 3.236, 9.165], [-1.59, 2.672, 10.126], [-1.59, 0.643, 10.182], [-4.78, 3.284, 10.242], [-4.775, 0.118, 10.308], [-4.783, 2.475, 11.941], [0.005, 0.912, 12.017], [-1.573, 2.771, 12.037], [-3.123, 1.044, 12.147], [-4.653, 3.767, 13.336], [-1.376, 3.354, 14.074], [-1.053, 0.559, 14.107], [-3.968, 2.909, 15.472], [-5.66, 0.432, 15.516], [-2.344, 0.673, 16.068], [-2.42, 3.224, 17.819], [-5.586, 3.176, 17.826], [-3.979, 0.61, 19.553], [-0.761, 0.579, 19.035], [-2.412, 3.19, 20.89], [-5.663, 3.204, 21.015], [-1.988, 0.592, 22.53], [-5.254, 0.601, 22.822], [-3.754, 3.215, 24.003], [-0.572, 3.158, 24.469]]}}], "notes_on_the_results": {"notes": ["in cell 1 one or more of the contact's atoms have at least four N neighbours, as in their nitride, which the mixed layer's thickness can miss; the barrier is that of this reacted interface", "in its cell the two crystals have mixed, so the interface isn't abrupt: the barrier there is that of the mixed layer found, and not of the contact's own crystal and face, and the interface energy includes the heat of that reaction, as far as this thin cell and short search let it go", "the search could add or remove atoms at the chemical potentials given, as if from a reservoir, and the interface energy includes what that gained; had the two crystals been their only source, with pure elements left over, the same cells would give −0.55 J/m², or less if those elements reacted in turn"]}, "run_times": ["structure search with the learned potential PET-MAD, 2 runs (88 to 124 atoms): 426 to 610 s each on 16 vCPUs (AMD EPYC).", "r²SCAN relaxation in our DFT code (88 atoms): 140 s on 16 vCPUs (AMD EPYC).", "r²SCAN single point in our DFT code (88 atoms): 248 s on 16 vCPUs (AMD EPYC)."]}